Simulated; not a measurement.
{"formula": "LiCaTiF6", "space_group": "Cc", "property": "relaxed structure and formation energy", "method": {"name": "r²SCAN+U (U = 1.4 eV on Ti)", "program": "dft", "known_error": "On oxides and halides with a U in our tests, it missed measured formation enthalpies by 0.03 eV per atom and volumes by 1% on average. Its competing phases and elements may have used any of our builds. Put on one zero, their energies agreed within 0.13 meV per atom in nine of ten, but about one magnetic run in fifty ended in another state."}, "notes": ["A learned potential took the relaxation's first steps, and DFT finished it. No distortion of lower symmetry was looked for, except any that an order of spins or orbitals brings, so the crystal may be unstable against one.", "The hull is built from a list of measured and predicted phases of these elements, in the same method. Most of those were relaxed by a learned potential and then loosely by DFT, which in a few left the potential's cell as it was.", "The energies of the metals with a U, and of O₂, F₂ and Cl₂, each have a shift that is fitted to measured formation enthalpies.", "In our tests on fluorides of Cr and Co, the method favoured the metal's higher valence by about 0.2 eV per metal atom, which bears on the energy above the hull.", "A label such as F1 counts that element's sites, in the structure's order.", "The formation energy is relative to bcc Li, fcc Ca, Ti's fitted energy and F₂'s fitted energy.", "Our list of phases has no other structure of this formula, so none was compared.", "In our tests on five chlorides and bromides, the gap in r²SCAN with a U was up to 1.5 eV too narrow. We have tested no fluoride, whose gap may be several eV too narrow.", "r²SCAN+U can choose the wrong magnetic order, or give one to a crystal that really has none.", "A U can give moments to a compound with one d electron that really has none, as it does the metal SrVO₃, and VO₂, whose ions really pair.", "With a U, an order of the d orbitals can distort a crystal far more than it really does."], "caution": "Some of these results are doubtful; see the notes after them.", "structure": {"cell": {"a": 5.201, "b": 8.924, "c": 9.792, "beta": 90.18}, "sites": [["Li", "4a", 0, 0.1701, 0], ["Ca", "4a", 0.0108, 0.4993, 0.2499], ["Ti", "4a", 0.0076, 0.1661, 0.5], ["F", "4a", 0.1548, 0.0066, 0.6092], ["F", "4a", 0.1817, 0.323, 0.6129], ["F", "4a", 0.1847, 0.3242, 0.1105], ["F", "4a", 0.328, 0.1723, 0.3884], ["F", "4a", 0.3395, 0.1817, 0.8907], ["F", "4a", 0.3594, 0.4985, 0.3883]], "relaxed_in": "r²SCAN+U (U = 1.4 eV on Ti)", "before_relaxation": {"source": "a calculated one from the Alexandria database", "space_group": "P-31c", "cell": {"a": 5.236, "c": 9.954}, "sites": [["Li", "2c", "1/3", "2/3", 0.25], ["Ca", "2b", 0, 0, 0], ["Ti", "2d", "2/3", "1/3", 0.25], ["F", "12i", 0.0111, 0.3582, 0.6382]]}}, "values": {"formation_energy_eV_per_atom": -3.761, "energy_above_hull_meV_per_atom": 13, "band_gap_eV": 2.08, "gap_is_direct": false, "least_direct_gap_eV": 2.09, "density_g_per_cm3": 3.05, "volume_Å3_per_atom": 12.62, "magnetic_order": "ferromagnetic", "kind_of_order_is_decided_in_this_method": false, "net_moment_μB_per_formula_unit": 1.0, "dimensions_of_bonding": 3, "is_polar": true, "nearest_neighbours_Å": {"Ti–F": 1.94, "Li–F": 1.99, "Ca–F": 2.26}, "neighbours": {"Li": "6 F (3 at 1.99, 1 at 2.00 and 2 at 2.07 Å) [LiF₆ octahedron, angles 81 to 94°]", "Ca": "6 F (2 at 2.26, 2 at 2.27 and 2 at 2.30 Å) [CaF₆ octahedron]", "Ti": "6 F (2 at 1.94, 3 at 2.00 and 1 at 2.01 Å) [TiF₆ octahedron, angles 84 to 94°]", "F1, F2, F3, F4, F5 and F6": "1 Ti at 1.94 to 2.01 Å, 1 Li at 1.99 to 2.07 Å and 1 Ca at 2.26 to 2.30 Å"}, "shortest_distances_of_other_pairs_Å": {"Li–Ti": 2.95, "Li–Ca": 3.82, "Ca–Ti": 3.85}, "lowest_mixture_of_other_formulas": [{"formula": "LiTiF4", "space_group": "Cmmm", "share_of_atoms": 0.667, "formation_energy_eV_per_atom": -3.531, "structure_is_by_analogy": true}, {"formula": "CaF2", "space_group": "Fm-3m", "share_of_atoms": 0.333, "formation_energy_eV_per_atom": -4.259, "structure_is_from": "the Materials Project"}], "energy_above_that_mixture_meV_per_atom": 13}, "notes_on_the_results": {"notes": ["The lowest orders that were compared lie within 1 meV per magnetic atom of each other, so in this method the crystal would order only below about 10 K, if at all, unless other pairs of spins couple more strongly.", "The crystal's relaxation began in space group P-31c with 18 atoms in the primitive cell, and didn't keep that symmetry.", "Through its 6 F, Li shares edges with 3 Ti, and corners with 6 Ca. Through its 6 F, Ca shares corners with 6 Li and 6 Ti. Through its 6 F, Ti shares edges with 3 Li, and corners with 6 Ca.", "The magnetic order is undecided, since the lowest states are too close to rank with confidence.", "Occupations of the d shells' natural orbitals, out of 1 for each spin, with U = 1.4 eV on Ti: Ti, majority 0.99, 0.20, 0.17, 0.10 × 2 and minority 0.18, 0.16, 0.09 × 2, 0.07.", "The electrons with a U may settle in several states, and this is the lowest that a search found in this cell. The orbitals with a U have less symmetry than the starting structure, and the atoms were free to follow.", "The band gap is indirect, from Γ to the zone-boundary point k = (0, 1, 0). Both edges of the gap belong to the majority spin. The least direct gap within one spin lies at the zone-boundary point k = (0, 1, 0). Here k is in the reciprocal axes of the conventional cell."]}, "run_times": {"relaxation_and_ground_state": ["The learned potential PET-MAD, first guess at the structure, which DFT may not use (18 atoms): 15 s on 4 vCPUs (AMD EPYC).", "r²SCAN+U single point (18 atoms, 48 k-points, spin-polarised): 30 s on 4 vCPUs (Intel Xeon).", "r²SCAN+U search for the lowest filling of the orbitals, 3 runs (18 atoms, 12 k-points, spin-polarised, light settings): 18 s to 4.4 min each on 4 vCPUs (AMD EPYC), summing to 6.7 min.", "r²SCAN+U single point, 16 runs (18 atoms): from 9 s (32 k-points, light settings) to 3.2 min (48 k-points, spin-polarised) on 4 vCPUs, summing to 14 min.", "r²SCAN+U single point, 9 runs (spin-polarised, light settings): from 12 s (36 atoms, 16 k-points) to 37 s (72 atoms, 8 k-points) on 16 vCPUs, summing to 3.4 min.", "r²SCAN+U relaxation, 5 runs (18 atoms, spin-polarised): from 30 s (42 k-points, 4 steps) to 73 s (48 k-points, 16 steps) on 16 vCPUs, summing to 4.7 min.", "r²SCAN+U single point with band energies, 2 runs (18 atoms, 180 k-points, spin-polarised): 24 s (bands at 36 k-points) and 34 s (bands at 79 k-points) on 16 vCPUs (AMD EPYC).", "Together these used 3.9 vCPU-hours."]}}